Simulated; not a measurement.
{"formula": "Ba2MgIn2As4", "space_group": "C2/m", "property": "band gap under pressure", "method": {"name": "r²SCAN+rVV10, from cells of slightly less and more volume with the shape and atoms relaxed, at 0 K", "program": "dft", "known_error": "In our tests of r²SCAN on nine mostly stiff crystals without moments, the gap's dE/d ln V was on average 1.0 eV from the measured one and its dE/dP 7 meV per GPa, though a soft crystal's error per GPa can be many times that."}, "caution": "Some of these results are doubtful; see the notes after them.", "values": {"gap_slope_with_pressure_meV_per_GPa": -8.0, "gap_slope_with_log_volume_eV": 0.36, "least_direct_gap_slope_with_log_volume_eV": -1.22, "hydrostatic_bulk_modulus_GPa": 45.0}, "structure": {"cell": {"a": 16.433, "b": 4.176, "c": 7.582, "beta": 107.84}, "sites": [["Ba", "4i", 0.1195, 0, 0.5448], ["Mg", "2a", 0, 0, 0], ["In", "4i", 0.335, 0, 0.0027], ["As", "4i", 0.2204, 0, 0.2183], ["As", "4i", 0.4867, 0, 0.2379]], "relaxed_in": "r²SCAN+rVV10", "starting_structure": "a calculated one from the Alexandria database"}, "ground_state": {"method": "r²SCAN+rVV10", "program": "dft", "energy_above_hull_meV_per_atom": 62, "band_gap_eV": 0.34, "magnetic_order": "none"}, "notes_on_the_results": {"notes": ["With 1% less and more volume (steps of 0.01 in ln V), and the shape and atoms relaxed, the pressure changes by +0.46 and −0.44 GPa, which is a bulk modulus of 45.0 GPa. Each 1% of volume changes a by 0.47%, b by 0.25% and c by 0.30%, and the angles too.", "The r²SCAN+rVV10 gap changes by −4 meV when squeezed and by +4 meV when stretched, so dE/d ln V is 0.36 eV and dE/dP is −8.0 meV per GPa.", "The least direct gap changes by +12 meV when squeezed and by −12 meV when stretched, so its dE/d ln V is −1.22 eV and its dE/dP is 27.1 meV per GPa.", "A slope of under 1 eV in the volume is within the method's error, so even its sign is unsure.", "The remaining notes are on the crystal's structure and ground state.", "In r²SCAN+rVV10, a gap as narrow as this crystal's is often half the real one, or less."]}, "run_times": {"this_property": ["r²SCAN+rVV10 relaxation in a fixed cell, 7 runs (9 atoms, 160 k-points): from 9 s (1 step) to 37 s (5 steps) on 16 vCPUs (Intel Xeon), summing to 2.8 min.", "r²SCAN+rVV10 single point with band energies, 3 runs (9 atoms, 96 k-points, bands at 44 k-points): 7 to 12 s each on 16 vCPUs, summing to 28 s.", "Together these used 52 vCPU-minutes."]}}